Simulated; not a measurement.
{"formula": "CoNiGe2", "space_group": "Pmc2_1", "property": "altermagnetism and spin splitting", "method": {"name": "r²SCAN", "program": "dft", "known_error": "Its classing of a given order agreed with a second analysis for all 137 antiferromagnets in our tests, so it is as sure as the calculated order and structure."}, "notes": ["The remaining notes are on the crystal's structure and ground state.", "r²SCAN puts the magnetic metals Cr, Fe and Co too low in energy beside many of their compounds, so one that has been made can seem unstable, most of all where that element is among its competing phases."], "caution": "The crystal's structure or ground state is in some doubt; see the notes after the results.", "values": {"is_altermagnet": false, "largest_spin_moment_within_a_sphere_μB": 0.33}, "structure": {"cell": {"a": 3.395, "b": 5.9, "c": 5.233}, "sites": [["Co", "2a", 0, 0.049, 0], ["Ni", "2b", 0.5, 0.4442, 0.0082], ["Ge", "2a", 0, 0.326, 0.3133], ["Ge", "2b", 0.5, 0.1618, 0.6989]], "relaxed_in": "r²SCAN", "starting_structure": "a guess, made by putting other elements into another crystal's structure, and relaxing or resizing it with learned potentials"}, "ground_state": {"method": "r²SCAN", "program": "dft", "energy_above_hull_meV_per_atom": 4, "magnetic_order": "antiferromagnetic", "kind_of_order_is_decided_in_this_method": false}, "notes_on_the_results": {"notes": ["In the calculated order, spins are opposed in all of the Co–Co pairs at 2.68 Å and in all at 3.39 Å. The real crystal's pattern can be another.", "It isn't an altermagnet, since a translation takes one spin's atoms to the other's, which makes the two spins' bands the same at every k-point. None of the orders that were searched is one.", "The remaining notes are on the crystal's structure and ground state.", "The magnetic order is undecided, since the lowest states are too close to rank with confidence. DFT often gives a metal weak moments that the real one lacks, so this one's may not be real."]}}